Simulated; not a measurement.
{"formula": "PtAu2F8", "space_group": "P-1", "property": "phonon spectrum", "method": {"name": "harmonic phonons by finite displacements in r²SCAN+rVV10", "program": "The DFT code for the forces and phonopy 4.13 for the interpolation, with our own scripts for the force constants and sums", "known_error": "In our tests of r²SCAN on insulators without moments, the highest optical frequency at Γ, without any longitudinal shift, was typically 1.3% from the measured one (91 crystals) and the entropy at 298 K 1.2% (62), with nine in ten within about 6 and 4%, but one soft polar mode was 30% too low."}, "notes": ["The force constants are from frozen waves at 8 distinct wavevectors, on a superlattice that is at least 10 Å across.", "The band gap in r²SCAN+rVV10 is too small for Born charges, so the LO–TO splitting is left out near Γ, and the top of each band of modes may be too low. So may the highest frequency, and any gap between the bands may be too wide or not be real.", "The sums over the modes are given whether or not the crystal survives to each temperature, and leave out anharmonicity and thermal expansion.", "An instability between the calculated wavevectors could be missed, as could a weak one to a uniform strain.", "The Debye temperature is that of a Debye spectrum with the same mean frequency, and can lie far from the usual one, which rests on the sound waves.", "The dispersion's lines are in the reciprocal axes of the conventional cell, and run from Γ up to the wave that doubles the primitive cell. A point with * is interpolated, which is least sure for the lowest branches, and can make a real mode imaginary. Without the LO–TO splitting, its longitudinal modes may be too low at ζ = 0, and any interpolated point is less sure.", "Wavevectors q are in the reciprocal axes of the conventional cell.", "The values leave out spin–orbit coupling."], "caution": "Some of these results are doubtful; see the notes after them.", "values": {"has_imaginary_modes": false, "highest_frequency_cm-1": 601, "optical_frequencies_at_gamma_cm-1": [59, 73, 76, 99, 112, 123, 134, 162, 163, 176, 184, 217, 224, 230, 241, 252, 266, 286, 294, 325, 432, 448, 501, 512, 540, 567, 570, 571, 578, 584], "frequencies_at_zone_boundary_cm-1": {"q = (1/2, 0, 0)": [37, 49, 64, 76, 77, 89, 91, 106, 132, 143, 147, 160, 173, 174, 213, 218, 227, 238, 258, 269, 286, 306, 331, 404, 472, 511, 515, 545, 557, 570, 572, 582, 595], "q = (1/2, 1/2, 0)": [37, 50, 51, 80, 83, 89, 89, 120, 126, 140, 143, 160, 170, 181, 190, 221, 225, 250, 258, 265, 286, 312, 334, 429, 452, 512, 513, 540, 557, 572, 572, 581, 591], "q = (0, 1/2, 0)": [38, 57, 57, 65, 70, 73, 82, 95, 140, 150, 170, 172, 175, 192, 207, 222, 222, 248, 259, 266, 273, 286, 325, 403, 473, 496, 513, 543, 558, 571, 574, 577, 589], "q = (0, 1/2, 1/2)": [38, 46, 57, 66, 68, 72, 90, 123, 130, 136, 162, 168, 177, 178, 212, 230, 230, 247, 257, 266, 277, 286, 323, 406, 455, 511, 517, 540, 558, 574, 575, 577, 589], "q = (0, 0, 1/2)": [39, 44, 48, 55, 72, 72, 82, 83, 123, 148, 152, 167, 175, 192, 209, 226, 236, 240, 258, 268, 278, 286, 333, 421, 450, 500, 515, 543, 558, 574, 576, 576, 601], "q = (1/2, 0, 1/2)": [39, 48, 65, 70, 71, 81, 89, 120, 123, 140, 150, 163, 167, 173, 204, 226, 232, 244, 261, 268, 282, 308, 334, 404, 462, 512, 522, 543, 554, 575, 580, 582, 589], "q = (1/2, 1/2, 1/2)": [49, 55, 58, 60, 80, 91, 96, 119, 127, 129, 148, 158, 168, 180, 201, 222, 223, 241, 258, 268, 286, 308, 334, 423, 448, 513, 516, 546, 554, 572, 581, 581, 600]}, "dispersion_cm-1": {"(ζ, 0, 0)": {"ζ = 0": [0, 0, 0, 59, 73, 76, 99, 112, 123, 134, 162, 163, 176, 184, 217, 224, 230, 241, 252, 266, 286, 294, 325, 432, 448, 501, 512, 540, 567, 570, 571, 578, 584], "ζ = 1/4*": [22, 26, 56, 62, 75, 87, 93, 109, 123, 136, 157, 171, 173, 181, 205, 221, 227, 241, 259, 262, 288, 307, 323, 415, 463, 506, 514, 543, 559, 570, 573, 583, 587], "ζ = 1/2": [37, 49, 64, 76, 77, 89, 91, 106, 132, 143, 147, 160, 173, 174, 213, 218, 227, 238, 258, 269, 286, 306, 331, 404, 472, 511, 515, 545, 557, 570, 572, 582, 595]}, "(0, ζ, 0)": {"ζ = 0": [0, 0, 0, 59, 73, 76, 99, 112, 123, 134, 162, 163, 176, 184, 217, 224, 230, 241, 252, 266, 286, 294, 325, 432, 448, 501, 512, 540, 567, 570, 571, 578, 584], "ζ = 1/4*": [23, 32, 42, 64, 73, 76, 94, 106, 123, 144, 167, 169, 176, 186, 213, 225, 226, 243, 255, 264, 282, 290, 325, 414, 464, 499, 512, 541, 562, 570, 573, 577, 587], "ζ = 1/2": [38, 57, 57, 65, 70, 73, 82, 95, 140, 150, 170, 172, 175, 192, 207, 222, 222, 248, 259, 266, 273, 286, 325, 403, 473, 496, 513, 543, 558, 571, 574, 577, 589]}, "(0, 0, ζ)": {"ζ = 0": [0, 0, 0, 59, 73, 76, 99, 112, 123, 134, 162, 163, 176, 184, 217, 224, 230, 241, 252, 266, 286, 294, 325, 432, 448, 501, 512, 540, 567, 570, 571, 578, 584], "ζ = 1/4*": [21, 25, 41, 63, 67, 72, 87, 106, 121, 141, 156, 169, 174, 188, 215, 225, 229, 246, 251, 267, 282, 290, 329, 426, 450, 500, 514, 541, 560, 572, 573, 578, 594], "ζ = 1/2": [39, 44, 48, 55, 72, 72, 82, 83, 123, 148, 152, 167, 175, 192, 209, 226, 236, 240, 258, 268, 278, 286, 333, 421, 450, 500, 515, 543, 558, 574, 576, 576, 601]}}, "density_of_states": {"bin_width_cm-1": 40, "percent_of_modes": [3, 14, 8, 9, 10, 9, 9, 6, 3, 0, 3, 3, 6, 6, 12, 0]}, "mean_frequency_cm-1": 277, "mean_frequency_by_element_cm-1": {"Pt": 193, "Au": 126, "F": 326}, "debye_temperature_of_the_mean_frequency_K": 532, "widest_gap_cm-1": 69, "branch_groups": [{"branches": 22, "range_cm-1": [0, 314], "kinetic_energy_percent": {"F": 63, "Au": 26, "Pt": 11}}, {"branches": 1, "range_cm-1": [321, 334], "kinetic_energy_percent": {"F": 92}}, {"branches": 1, "range_cm-1": [403, 432], "kinetic_energy_percent": {"F": 97}}, {"branches": 1, "range_cm-1": [448, 473], "kinetic_energy_percent": {"F": 98}}, {"branches": 2, "range_cm-1": [495, 522], "kinetic_energy_percent": {"F": 89}}, {"branches": 1, "range_cm-1": [540, 546], "kinetic_energy_percent": {"F": 87}}, {"branches": 5, "range_cm-1": [554, 601], "kinetic_energy_percent": {"F": 92}}], "zero_point_energy_meV_per_atom": 51.6, "vibrational_free_energy_meV_per_atom": {"50 K": 51, "100 K": 48, "200 K": 32, "298 K": 9, "600 K": -103, "1000 K": -308}, "vibrational_entropy_J_per_K_mol_atoms": {"50 K": 3.6, "100 K": 9.4, "200 K": 19.4, "298 K": 27.1, "600 K": 42.8, "1000 K": 55.1}, "isochoric_heat_capacity_J_per_K_mol_atoms": {"50 K": 5.7, "100 K": 11.2, "200 K": 17.7, "298 K": 20.8, "600 K": 23.7, "1000 K": 24.5}, "isochoric_specific_heat_at_298_K_J_per_g_K": 0.308, "mean_on_site_force_constant_N_per_m": {"Pt": 831, "Au": 325, "F": 153}, "rms_displacement_along_one_axis_at_298_K_Å": {"Pt": 0.095, "Au": 0.1, "F": 0.135}, "rms_displacement_along_one_axis_at_0_K_Å": {"Pt": 0.032, "Au": 0.033, "F": 0.065}, "rms_displacement_by_axis_at_298_K_Å": {"Pt": {"a": 0.092, "b": 0.094, "c": 0.092}, "Au": {"a": 0.082, "b": 0.103, "c": 0.101}, "F": {"a": 0.128, "b": 0.138, "c": 0.137}}}, "structure": {"cell": {"a": 5.386, "b": 5.648, "c": 6.161, "alpha": 82.35, "beta": 76.6, "gamma": 56.22}, "sites": [["Pt", "1a", 0, 0, 0], ["Au", "2i", 0.2531, 0.5163, 0.5904], ["F", "2i", 0.1634, 0.93, 0.2663], ["F", "2i", 0.2153, 0.4015, 0.32], ["F", "2i", 0.2862, 0.614, 0.8807], ["F", "2i", 0.2661, 0.1193, 0.8391]], "relaxed_in": "r²SCAN+rVV10", "starting_structure": "a calculated one from the Alexandria database"}, "ground_state": {"method": "r²SCAN+rVV10", "program": "dft", "energy_above_hull_meV_per_atom": 46, "magnetic_order": "none"}, "notes_on_the_results": {"notes": ["With so small a gap the electrons are smeared by 0.15 eV, as a metal's are, which can put some of them across it.", "The zone's boundary is listed only where a wave doubles the cell. The softest mode there has 67% of its kinetic energy on Au, 17% on F and 17% on Pt.", "The displacements are rough, since they rest on long waves that slide layers, chains or molecules past one another.", "The remaining notes are on the crystal's structure and ground state.", "In r²SCAN+rVV10, a gap as narrow as this crystal's is often half the real one, or less."]}, "run_times": {"this_property": ["r²SCAN+rVV10 single point, 163 runs: from 11 s (11 atoms, 480 k-points) to 2.7 min (22 atoms, 240 k-points) on 16 vCPUs, summing to 1.7 h.", "phonopy, phonon spectrum and thermal properties from given force constants (11 atoms): 4 s on 4 vCPUs (Intel Xeon).", "phonopy, phonon density of states from given force constants (11 atoms): 2 s on 4 vCPUs (Intel Xeon).", "phonopy, phonon dispersion from given force constants (11 atoms): 2 s on 4 vCPUs (Intel Xeon).", "Together these used 27 vCPU-hours."]}}